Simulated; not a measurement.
{"material": "amorphous Hf₀.₈Nb₀.₂O₂.₁ on GaN", "family": "amorphous insulators on GaN and silicon carbide", "design": {"channel": "GaN", "host": "Hf", "guest": "Nb", "share": 0.2, "nitrogen": 0}, "what": "one cell of amorphous Hf₀.₈Nb₀.₂O₂.₁", "formula": "Hf24Nb6O63", "method": "Quenched from the melt with the learned potential PET-MAD, which also gave the vibrations, and relaxed with its cell in r²SCAN (our DFT code). The gap with vibrations is from one snapshot, so its difference from the gap at rest is noisy. A gap is at Γ. It passes over one filled level for every 20 anions, and up to as many empty ones that are spread over fewer than ten atoms. The optical permittivity is from r²SCAN in VASP.", "check_against_measurements": {"summary": "Barriers for holes were compared with 18 photoemission values from three groups, mostly of simple oxides on GaN. A change of insulator within one group's values was 0.63 eV off, against 1.03 eV for predicting no change, but among the metal oxides alone it was hardly better than predicting no change. Barriers for electrons failed the same check (1.6 eV off, no better than no change), and oxynitrides, the interface's own dipole and the other properties are unchecked.", "properties": {"barrier for holes": {"bar": "missed, with an error in a change of 0.63 eV, where 0.5 was allowed and predicting no change gives 1.03", "least_change_taken_as_resolved": "0.65 eV"}}, "failed": {"barrier for electrons": "an error in a change of 1.63 eV, against a bar of 0.50 and 1.60 for predicting no change"}}, "known_limit": "Against 12 measured cases on GaN and SiC, ten of this method's conduction edges were within about 0.8 eV, as often high as low. MgO's was about 3 eV too low, and that of an oxide of Al and Ti 1.5 eV too high. So a change in the barrier for electrons between insulators was no better than predicting none.", "caveats": ["By our own rule, a cell is partly crystallised if its cations' strongest Bragg peak is over half a perfect crystal's. Glassy ones have 0.15 to 0.4 of it, and some lie between.", "The hybrid's gaps of these glasses can miss those of real films by about 2 eV either way. Silica's is 9.9 eV against a measured 8.9 (Afanas'ev and Stesmans, 2000), and MgO's barriers on GaN are 2.3 eV for holes and 0.1 for electrons, against a measured 1.2 and 2.8 (Supardan and colleagues, 2019)."], "quench_ps": 13.8, "partly_crystallised": false, "density_g_cm3": 7.397, "optical_permittivity_zz": 4.011, "gap_ev": {"r2scan": 4.316, "hse06": 5.43, "dielectric_dependent_pbe0": 6.197, "dielectric_dependent_pbe0_with_vibrations": 5.921}, "cations": {"Hf": {"anions_around": 6.083, "median_bond_angstrom": 2.089}, "Nb": {"anions_around": 5.333, "median_bond_angstrom": 1.93}}, "largest_force_left_ev_angstrom": 0.025, "structure_from_learned_potential": {"lattice_angstrom": [[10.927, 0.0, 0.0], [0.0, 10.927, 0.0], [0.0, 0.0, 10.927]], "sites_fractional": [["Hf", 0.4426, 0.0408, 0.312], ["O", 0.889, 0.5081, 0.8143], ["Nb", 0.3909, 0.7129, 0.2227], ["Hf", 0.6029, 0.0362, 0.6274], ["O", 0.96, 0.3225, 0.6787], ["Hf", 0.9655, 0.8294, 0.8377], ["Nb", 0.7328, 0.5618, 0.8372], ["Nb", 0.7655, 0.3566, 0.0888], ["O", 0.9497, 0.2426, 0.4808], ["Hf", 0.0219, 0.3825, 0.846], ["O", 0.9127, 0.7647, 0.6723], ["O", 0.5976, 0.9615, 0.2635], ["Hf", 0.3569, 0.231, 0.0934], ["O", 0.7136, 0.2211, 0.9949], ["O", 0.5232, 0.1346, 0.4756], ["O", 0.7528, 0.9555, 0.7381], ["O", 0.1232, 0.4851, 0.9925], ["Hf", 0.7456, 0.8025, 0.6052], ["O", 0.0418, 0.1917, 0.8301], ["O", 0.0963, 0.4353, 0.3299], ["Hf", 0.9831, 0.8172, 0.1672], ["O", 0.6637, 0.6424, 0.6765], ["Hf", 0.7359, 0.0537, 0.8949], ["O", 0.396, 0.1286, 0.9204], ["O", 0.1182, 0.7222, 0.7928], ["O", 0.8092, 0.7382, 0.9007], ["O", 0.9066, 0.9924, 0.9407], ["O", 0.4071, 0.3045, 0.699], ["Hf", 0.0449, 0.4128, 0.5389], ["Nb", 0.8948, 0.1808, 0.3347], ["O", 0.633, 0.9391, 0.9798], ["Hf", 0.067, 0.0865, 0.9835], ["O", 0.6295, 0.4362, 0.4792], ["Hf", 0.0797, 0.354, 0.1547], ["O", 0.0774, 0.9776, 0.1333], ["O", 0.9632, 0.5646, 0.4934], ["Nb", 0.0205, 0.8707, 0.5447], ["Hf", 0.3435, 0.1948, 0.564], ["O", 0.4144, 0.6368, 0.6082], ["Hf", 0.2237, 0.6218, 0.6662], ["O", 0.2937, 0.0657, 0.4253], ["O", 0.4269, 0.0528, 0.6727], ["O", 0.9878, 0.6457, 0.2219], ["O", 0.665, 0.7352, 0.439], ["O", 0.8863, 0.815, 0.4544], ["O", 0.043, 0.7636, 0.0024], ["O", 0.5624, 0.8545, 0.652], ["O", 0.1292, 0.475, 0.7177], ["O", 0.1721, 0.2686, 0.5475], ["O", 0.3978, 0.3318, 0.4344], ["Hf", 0.5169, 0.2909, 0.8347], ["Hf", 0.0779, 0.6411, 0.3744], ["O", 0.5838, 0.6687, 0.9046], ["O", 0.0077, 0.9679, 0.6945], ["Nb", 0.3204, 0.0187, 0.8136], ["O", 0.8891, 0.3226, 0.2243], ["O", 0.7301, 0.1975, 0.3657], ["O", 0.879, 0.0118, 0.2884], ["O", 0.5515, 0.7162, 0.1596], ["O", 0.3268, 0.6219, 0.8245], ["O", 0.6361, 0.428, 0.8024], ["O", 0.6527, 0.3767, 0.2114], ["Hf", 0.1901, 0.6509, 0.9543], ["O", 0.7447, 0.5093, 0.0134], ["O", 0.219, 0.099, 0.6887], ["O", 0.6334, 0.1552, 0.7707], ["O", 0.3845, 0.8628, 0.8246], ["O", 0.3747, 0.856, 0.3043], ["O", 0.3043, 0.063, 0.1863], ["O", 0.4527, 0.3451, 0.9922], ["O", 0.3092, 0.7235, 0.0714], ["O", 0.9439, 0.3312, 0.013], ["Hf", 0.6714, 0.7741, 0.034], ["Hf", 0.1562, 0.0234, 0.3009], ["O", 0.2416, 0.6245, 0.2797], ["O", 0.1686, 0.9733, 0.8929], ["O", 0.0893, 0.8403, 0.3276], ["Hf", 0.7393, 0.8894, 0.3337], ["O", 0.1709, 0.2284, 0.04], ["Hf", 0.5799, 0.3, 0.3684], ["Hf", 0.2916, 0.4555, 0.3519], ["O", 0.0552, 0.0296, 0.478], ["Hf", 0.0485, 0.154, 0.6399], ["O", 0.207, 0.5252, 0.5043], ["O", 0.0717, 0.1859, 0.26], ["O", 0.7985, 0.8108, 0.1673], ["O", 0.2731, 0.3669, 0.191], ["Hf", 0.4826, 0.722, 0.7625], ["O", 0.72, 0.9671, 0.5029], ["O", 0.147, 0.7544, 0.5451], ["O", 0.4823, 0.2046, 0.2311], ["Hf", 0.5595, 0.5959, 0.4932], ["O", 0.4502, 0.5738, 0.3446]]}, "structure_after_r2scan": {"lattice_angstrom": [[11.244, -0.219, 0.038], [-0.219, 10.753, 0.107], [0.038, 0.107, 10.866]], "sites_fractional": [["Hf", 0.4349, 0.042, 0.3107], ["O", 0.8864, 0.4994, 0.81], ["Nb", 0.3927, 0.7142, 0.2179], ["Hf", 0.5974, 0.0375, 0.6283], ["O", 0.9621, 0.3148, 0.6794], ["Hf", 0.9699, 0.8278, 0.8362], ["Nb", 0.7379, 0.5602, 0.8263], ["Nb", 0.7748, 0.3567, 0.0842], ["O", 0.9623, 0.237, 0.4821], ["Hf", 0.0223, 0.3814, 0.8439], ["O", 0.9076, 0.7638, 0.671], ["O", 0.5911, 0.9732, 0.2632], ["Hf", 0.3515, 0.2359, 0.0939], ["O", 0.7241, 0.2162, 0.9946], ["O", 0.5182, 0.1344, 0.4725], ["O", 0.7553, 0.9649, 0.729], ["O", 0.1218, 0.4885, 0.9936], ["Hf", 0.7437, 0.8107, 0.606], ["O", 0.0621, 0.195, 0.8281], ["O", 0.1025, 0.4304, 0.3352], ["Hf", 0.9768, 0.8079, 0.1688], ["O", 0.6671, 0.6393, 0.6712], ["Hf", 0.7403, 0.0509, 0.8926], ["O", 0.3907, 0.1272, 0.9223], ["O", 0.1191, 0.7255, 0.7915], ["O", 0.8125, 0.7341, 0.8958], ["O", 0.9092, 0.9933, 0.9324], ["O", 0.4128, 0.3035, 0.698], ["Hf", 0.0504, 0.4109, 0.5386], ["Nb", 0.8885, 0.1928, 0.3385], ["O", 0.6455, 0.9244, 0.9785], ["Hf", 0.0667, 0.0871, 0.984], ["O", 0.6233, 0.4421, 0.4738], ["Hf", 0.0835, 0.3568, 0.1548], ["O", 0.0669, 0.9762, 0.138], ["O", 0.9743, 0.5646, 0.4919], ["Nb", 0.0151, 0.863, 0.5407], ["Hf", 0.3446, 0.1929, 0.5634], ["O", 0.4145, 0.6389, 0.6143], ["Hf", 0.2248, 0.6276, 0.665], ["O", 0.29, 0.0676, 0.4236], ["O", 0.4246, 0.0478, 0.672], ["O", 0.996, 0.6353, 0.2202], ["O", 0.6568, 0.7414, 0.4384], ["O", 0.8737, 0.8296, 0.4557], ["O", 0.0401, 0.7623, 0.0036], ["O", 0.5644, 0.8529, 0.6639], ["O", 0.1276, 0.478, 0.7157], ["O", 0.1796, 0.2724, 0.5516], ["O", 0.4011, 0.3332, 0.4342], ["Hf", 0.5143, 0.2851, 0.8364], ["Hf", 0.0908, 0.639, 0.3711], ["O", 0.588, 0.6596, 0.9011], ["O", 0.0116, 0.9632, 0.6929], ["Nb", 0.317, 0.0147, 0.8152], ["O", 0.8927, 0.3348, 0.2249], ["O", 0.7349, 0.2166, 0.3913], ["O", 0.8618, 0.0279, 0.2871], ["O", 0.5504, 0.7148, 0.1569], ["O", 0.3189, 0.6219, 0.8281], ["O", 0.6405, 0.4212, 0.8058], ["O", 0.663, 0.3652, 0.2058], ["Hf", 0.1881, 0.6589, 0.9561], ["O", 0.7509, 0.5142, 0.0126], ["O", 0.2224, 0.092, 0.6872], ["O", 0.6254, 0.1476, 0.7791], ["O", 0.3803, 0.8591, 0.828], ["O", 0.3763, 0.853, 0.3059], ["O", 0.2973, 0.0622, 0.1865], ["O", 0.4516, 0.349, 0.9898], ["O", 0.3111, 0.7321, 0.0679], ["O", 0.949, 0.3201, 0.0126], ["Hf", 0.6791, 0.7564, 0.0339], ["Hf", 0.1493, 0.0293, 0.3017], ["O", 0.2453, 0.6203, 0.2711], ["O", 0.1664, 0.972, 0.898], ["O", 0.0784, 0.8375, 0.3319], ["Hf", 0.7265, 0.8969, 0.3298], ["O", 0.171, 0.2308, 0.0424], ["Hf", 0.5814, 0.3005, 0.3673], ["Hf", 0.2934, 0.4523, 0.3557], ["O", 0.0597, 0.0262, 0.4784], ["Hf", 0.0569, 0.1499, 0.6406], ["O", 0.2118, 0.5307, 0.5031], ["O", 0.066, 0.1877, 0.2604], ["O", 0.7975, 0.8046, 0.1728], ["O", 0.2728, 0.3702, 0.1917], ["Hf", 0.4781, 0.7187, 0.7723], ["O", 0.7052, 0.9714, 0.4988], ["O", 0.1448, 0.7551, 0.5422], ["O", 0.4751, 0.2112, 0.2304], ["Hf", 0.5538, 0.5992, 0.4957], ["O", 0.4454, 0.5786, 0.3472]]}, "run_times": ["r²SCAN and HSE06 on the channel's crystal in our DFT code (4 atoms): 11 s on 16 vCPUs (Intel Xeon).", "melt, quench and vibrations of the glass with PET-MAD, 6 runs (93 atoms): 2,270 to 2,633 s each on 4 vCPUs (AMD EPYC).", "r²SCAN relaxation of the glass in our DFT code, 6 runs (93 atoms): 191 to 855 s each on 16 vCPUs (AMD EPYC, Intel Xeon).", "levels of the glass in our DFT code, once with HSE06 and twice with dielectric-dependent PBE0, 6 runs (93 atoms): 351 to 581 s each on 16 vCPUs (AMD EPYC).", "melt and quench of the insulator on the channel with PET-MAD, 10 runs (270 atoms): 647 to 4,005 s each on 16 vCPUs (AMD EPYC, Intel Xeon).", "r²SCAN relaxation of the stack in our DFT code, 10 runs (360 atoms): 388 to 1,574 s each on 16 vCPUs (AMD EPYC, Intel Xeon)."]}